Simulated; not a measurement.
{"capacitor": "A film of polar (Pca2₁) HfO₂ (001), 8 cation planes thick, at the polar bulk's lattice, between Zr(0001) electrodes", "model": "It's a periodic stack at 0 K, which starts as one domain with abrupt, coherent interfaces, though the search may move their outermost anions. One slab of the electrode joins the film's top to the next image's bottom, which shorts the capacitor. The cell's area is 78.5 Å², each plane has 6 of the film's cations, and the electrodes are strained onto it. Unless a change is named, the film starts stoichiometric, with each face ending in half of a plane of O, one for each outermost cation. Polarisation is counted from the cubic fluorite's, with every O kept between its two planes of cations.", "method": "Plane-wave PAW DFT in VASP 6.6.1 at 520 eV, with 2 irreducible k-points, Gaussian smearing of 0.15 eV and no spin. For each face the learned potential PET-MAD proposed structures, from a basin-hopping search of the registry and the outermost atoms' places, at one orientation of the electrode. Where it found several low ones, they were ranked by three DFT steps each, in a film of 6 cation planes whose middle was held as in the bulk. The whole stack's atoms and its third cell vector were then relaxed in r²SCAN+rVV10, with PET-MAD proposing the steps. Every other method is a single point on that structure. A barrier is the distance from the Fermi level to the film's band edge, extrapolated to its outermost cations along the straight line of the electrostatic potential at its middle's atoms, whose slope is the field. In a polar (001) fluorite that line is fitted with a tail from each face, which falls to 31% a plane, so its field is the one that the middle would have without the faces' distortions. r²SCAN+rVV10's edges are those of a crystal that repeats the film's middle, on a Γ-centred mesh and without spin–orbit coupling. Each other method's edges are those, moved by its difference from r²SCAN+rVV10 in the bulk. r²SCAN+rVV10, PBEsol, LDA and RPBE, whose gaps are too small, are each self-consistent in the whole stack, as is TASK, whose gap is wider. The values with HSE06's edges keep r²SCAN+rVV10's potential and Fermi level in the stack. The polarisation is the Berry phase of the crystal that repeats the middle, and the displacement field adds the electrons' response to the film's field, by PBEsol's optical permittivity. A layer's offset is null where it lacks a fifth or more of the bulk's anions. A contact is a pair within 1.2 times the sum of its covalent radii, and isn't a bond where anions lie between two metals.", "known_errors": "These ideal interfaces miss our marks against measured ones, which are rough, oxidised and full of defects. Our 52 barriers with HSE06's edges are a mean of 0.6 eV (28%) off, counting three that we couldn't calculate as wholly wrong, and their changes between electrodes 0.47 eV (94%), with 71% of signs right. In GaN the Fermi level always came out too near the valence band, by up to 1.2 eV. In our own tests, HSE06 in the whole stack differed from its edges alone by a mean of 0.15 eV, and by up to 0.7 (25%). An electrode twice as thick moved two stacks' barriers by up to 0.07 eV (3%), and Quantum ESPRESSO matched VASP's PBEsol barriers to a mean of 0.01 eV (under 1%). The barriers' changes on switching also miss our mark. Eight are a mean of 0.7 eV (130%) from measured ones, which is worse than guessing no change. SrRuO₃'s screening length on BaTiO₃ is 2.1 and 3.4 times two measured ones. An electrode twice as thick moved two stacks' changes by 0.05 eV (14 and 10%). Faces of nearly the same energy can have very different barriers, and the search can miss a lower one. Between HfO₂, Hf₀.₅Zr₀.₅O₂ and ZrO₂ on one electrode, beyond the usual shift between those films, 30% of the barriers differed by over 0.25 eV (14% of their mean), and the worst by 2.5 eV, which can reverse the change on switching. So such a difference may come from the face that was found, and not from the film or electrode.", "numerical_checks": "The relaxation took 28 DFT points, and left a largest force of 0.022 eV/Å. With the faces' tails fitted, r²SCAN+rVV10's voltage across the film, as the top's barrier less the bottom's, is 0.23 V, where a plain line gives 0.24. A single point with spin ended with no moment over 0.05 µB. A finer k-mesh moves PBEsol's barriers by up to 0.025 eV (0.6% of its gap), and the voltage across the film from 0.253 to 0.232 V (by 8%).", "doubts": ["The electrode is strained by up to 7.1%.", "Some of these results are doubtful; see the notes after them."], "the_film's_bulk": {"lattice": "stress-free", "atoms_in_its_cell": 12, "that_cell's_r²SCAN+rVV10_edges_A": [5.221, 5.012, 5.035], "angles_deg": [90.0, 90.0, 90.0], "gaps_eV": {"r²SCAN+rVV10": 4.95, "PBEsol": 4.36, "LDA": 4.28, "RPBE": 4.54, "TASK": 5.82, "HSE06": 6.12}, "the_polar_phase's_r²SCAN+rVV10_polarisation_across_the_film_uC_per_cm2": 54.8, "its_PBEsol_optical_permittivity": 5.0}, "the_electrodes": {"crystal": "hcp Zr", "face": "Zr(0001)", "r²SCAN+rVV10_bulk_a_b_c_A": [3.236, 3.236, 5.14], "principal_strains_to_fit_the_film_percent": [-6.8, -7.1], "atomic_planes": 4, "atoms_in_its_first_plane": {"Zr": 10}}, "on_switching": {"about": "The downward state is the upward one inverted. Each polarity has its own lowest interfaces, so these include any change in their bonding or registry, which a real electrode may not follow. The effective screening length is ε₀ times the barrier's change over the displacement field's, and is negative where that bonding outweighs the imperfect screening.", "either_electrode": {"electron_barrier_with_the_polarisation_pointing_away_less_towards_it_eV": {"r²SCAN+rVV10": -0.23, "PBEsol": -0.25, "LDA": -0.25, "RPBE": -0.24, "TASK": -0.18, "the_methods_agree_in_sign": "yes", "PBEsol_on_a_finer_k-mesh": -0.23}, "r²SCAN+rVV10_effective_screening_length_A": -0.018}}, "polarised_upwards": {"outcome": "It stays polar, with 104% of the bulk's polarisation across its middle.", "between_the_outermost_cation_planes_A": 17.52, "barriers_at_the_bottom_and_top_eV": {"HSE06's edges on r²SCAN+rVV10's line-up": {"for_electrons": [1.5, 1.73], "for_holes": [4.64, 4.41]}, "r²SCAN+rVV10": {"for_electrons": [1.08, 1.31], "for_holes": [3.89, 3.66]}, "PBEsol": {"for_electrons": [0.89, 1.14], "for_holes": [3.49, 3.24]}, "LDA": {"for_electrons": [0.83, 1.08], "for_holes": [3.47, 3.21]}, "RPBE": {"for_electrons": [0.99, 1.24], "for_holes": [3.57, 3.33]}, "TASK": {"for_electrons": [1.46, 1.64], "for_holes": [4.38, 4.19]}, "PBEsol_on_a_finer_k-mesh": {"for_electrons": [0.92, 1.15], "for_holes": [3.47, 3.24]}}, "upward_field_in_the_film_MV_per_cm": {"r²SCAN+rVV10": 1.3, "PBEsol": 1.4, "LDA": 1.5, "RPBE": 1.4, "TASK": 1.0}, "r²SCAN+rVV10_in_the_middle": {"upward_polarisation_of_its_structure_at_no_field_uC_per_cm2": 57.1, "upward_displacement_field_uC_per_cm2": 57.7, "strain_across_the_film_percent": -0.1}, "r²SCAN+rVV10_cation_planes_from_the_bottom": {"height_A": [0.0, 2.48, 5.0, 7.51, 10.03, 12.54, 15.07, 17.52], "cations'_offset_above_their_layer's_anions_A": [null, 0.3, 0.3, 0.3, 0.3, 0.3, 0.3, null], "that_offset_in_the_bulk_A": [0.29, 0.29, 0.29, 0.29, 0.29, 0.29, 0.29, 0.29], "states_at_the_Fermi_level_per_eV_and_cation": [0.15, 0.009, 0.00085, 0.0001, 0.00015, 0.0017, 0.026, 0.24], "cations'_mean_Bader_charge_e": [2.18, 2.65, 2.66, 2.66, 2.66, 2.66, 2.64, 1.8]}, "r²SCAN+rVV10_interfaces": {"bottom": {"outermost_cations_to_the_electrode's_first_plane_A": 2.77, "that_plane's_buckling_A": 1.11, "outermost_non-metals'_heights_beyond_those_cations_A": {"O": [1.24, 1.26, 1.32, 1.33, 1.78, 1.81]}, "contacts_from_the_film_to_the_electrode": [{"pair": "O–Zr", "per_nm2": 25.5, "shortest_and_mean_A": [2.16, 2.31]}, {"pair": "Hf–Zr", "per_nm2": 34.4, "shortest_and_mean_A": [2.94, 3.55]}], "Bader_charge_of_the_electrode's_nearer_half_e_per_nm2": 6.52, "outermost_non-metals'_mean_Bader_charges_e": {"O": -1.38}, "search": "PET-MAD relaxed 192 structures, and DFT tried 4. In J/m² over the chosen one they had 0.01, 0.04, 0.00, 0.01 in r²SCAN+rVV10, roughly, and -0.01, -0.01, 0.00, 0.03 on PET-MAD."}, "top": {"outermost_cations_to_the_electrode's_first_plane_A": 2.72, "that_plane's_buckling_A": 1.4, "outermost_non-metals'_heights_beyond_those_cations_A": {"O": [0.66, 0.69, 1.16, 1.19, 1.56, 1.61]}, "contacts_from_the_film_to_the_electrode": [{"pair": "O–Zr", "per_nm2": 20.4, "shortest_and_mean_A": [2.18, 2.29]}, {"pair": "Hf–Zr", "per_nm2": 31.8, "shortest_and_mean_A": [2.89, 3.39]}], "Bader_charge_of_the_electrode's_nearer_half_e_per_nm2": 4.93, "outermost_non-metals'_mean_Bader_charges_e": {"O": -1.37}, "search": "PET-MAD relaxed 192 structures, and DFT tried 4. In J/m² over the chosen one they had 0.23, 0.00, 0.29, 0.01 in r²SCAN+rVV10, roughly, and -0.02, 0.00, 0.03, 0.10 on PET-MAD."}}, "r²SCAN+rVV10_structure": {"formula": "O96Hf48Zr40", "cell_A": [[5.221, 0.0, 0.0], [0.0, 15.035, 0.0], [-0.246, 4.38, 31.44]], "only_these_atoms_are_printed": "those from 0.7 Å inside the outermost cations' planes to 3.7 Å outside", "atoms_x_y_z_A": "Zr 0.73 10.74 -3.18; Zr 3.34 3.40 -3.17; Zr 3.28 12.27 -3.15; Zr 0.71 4.63 -3.13; Zr 3.24 9.20 -2.98; Zr 0.52 13.87 -2.93; Zr 3.09 0.43 -2.52; Zr 0.49 7.63 -2.45; Zr 0.45 1.94 -2.12; Zr 3.06 6.10 -2.07; O 4.21 10.82 -1.81; O 1.57 12.26 -1.78; O 3.95 13.70 -1.33; O 1.36 9.39 -1.32; O 1.42 14.92 -1.26; O 4.02 8.18 -1.24; Hf 2.62 2.80 -0.04; Hf 5.03 10.25 -0.03; Hf 2.41 12.88 -0.03; Hf 0.02 5.27 -0.01; Hf 5.01 0.06 0.04; Hf 2.41 8.03 0.06; O 0.74 1.90 0.39; O 3.35 6.17 0.42; Hf 0.08 2.69 17.47; Hf 2.73 0.05 17.50; Hf 2.65 5.39 17.50; Hf 0.09 8.02 17.52; Hf 2.65 10.34 17.55; Hf 0.08 12.82 17.58; O 1.14 1.11 18.18; O 3.71 7.00 18.21; O 3.84 1.82 18.69; O 1.18 6.28 18.71; O 1.07 3.48 19.09; O 3.64 4.65 19.13; Zr 2.37 8.00 19.71; Zr 5.01 0.09 19.71; Zr 5.04 9.94 19.72; Zr 2.47 13.25 19.72; Zr 2.12 1.71 20.14; Zr 4.65 6.38 20.22; Zr 4.58 3.26 20.52; Zr 1.91 4.86 20.57; Zr 2.11 10.79 20.97; Zr 4.70 12.42 21.11"}}, "notes_on_the_results": {"doubts": ["In this stack, the bottom electrode's planes 1, 2 and 3, counted from the film, rearranged, with atoms up to 0.5 Å (rms) from its crystal's sites.", "In this stack, the top electrode's planes 1, 2 and 3, counted from the film, rearranged, with atoms up to 0.6 Å (rms) from its crystal's sites."]}, "run_times": ["r²SCAN+rVV10 relaxation of the film's bulk crystal in VASP (12 atoms): 678 s on 32 vCPUs (AMD EPYC).", "r²SCAN+rVV10, PBEsol, LDA, RPBE, TASK band edges of the film's bulk crystal in VASP (12 atoms): 100 s on 32 vCPUs (AMD EPYC).", "HSE06 band edges of the film's bulk crystal in VASP (12 atoms): 1,671 s on 32 vCPUs (AMD EPYC).", "r²SCAN+rVV10 Berry phases and PBEsol optical permittivity of the film's bulk crystal in VASP (12 atoms): 1,045 s on 32 vCPUs (AMD EPYC).", "r²SCAN+rVV10 relaxation of an electrode's bulk crystal in VASP (2 atoms): 716 s on 16 vCPUs (AMD EPYC).", "search for an interface's structure with the learned potential PET-MAD, 2 runs (112 atoms): 775 to 814 s each on 32 vCPUs (AMD EPYC).", "first relaxation of a capacitor with the learned potential PET-MAD, 8 runs (148 to 184 atoms): 20 to 55 s each on 8 vCPUs (AMD EPYC, Intel Xeon).", "r²SCAN+rVV10 relaxation of a capacitor in VASP, with steps from PET-MAD, 11 runs (148 to 184 atoms): 1,685 to 9,162 s each on 32 vCPUs (AMD EPYC).", "r²SCAN+rVV10 single point of a capacitor in VASP, with Bader charges by critic2 (184 atoms): 2,529 s on 32 vCPUs (AMD EPYC).", "PBEsol, LDA, RPBE single points of a capacitor in VASP (184 atoms): 1,852 s on 32 vCPUs (Intel Xeon).", "PBEsol single point of a capacitor in VASP (184 atoms): 1,111 s on 32 vCPUs (Intel Xeon).", "r²SCAN+rVV10 single point of a capacitor with spin in VASP (184 atoms): 7,838 s on 32 vCPUs (AMD EPYC).", "TASK single point of a capacitor in VASP (184 atoms): 2,731 s on 32 vCPUs (AMD EPYC).", "r²SCAN+rVV10 band edges and Berry phase of a crystal that repeats the film's middle in VASP (12 atoms): 92 s on 32 vCPUs (AMD EPYC)."]}